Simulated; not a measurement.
{"formula": "LaPd8Pt4", "space_group": "I4/mmm", "property": "plasma frequency and Fermi velocity", "method": {"name": "r²SCAN", "program": "The DFT code and BoltzTraP2 26.3.1", "known_error": "In our tests on 28 metals, its plasma frequencies missed the measured ones by 13% in the median and were mostly too high, most of all in the magnets Fe and FeSn, at 1.7 and 2.6 times the measured."}, "notes": ["BoltzTraP2 interpolated the bands from 4284 irreducible k-points. The sums over the Fermi surface are at 300 K, without spin–orbit coupling. The plasma frequency is Drude's, unscreened. All electrons are taken to have one mean free path λ, which isn't calculated. Correlations that make electrons heavier are left out."], "structure": {"cell": {"a": 9.085, "c": 5.285}, "sites": [["La", "2a", 0, 0, 0], ["Pd", "8i", 0.3479, 0, 0], ["Pd", "8j", 0.2787, 0.5, 0], ["Pt", "8f", 0.25, 0.25, 0.25]], "relaxed_in": "r²SCAN", "starting_structure": "a calculated one from the Alexandria database"}, "values": {"plasma_frequency_eV": 3.83, "rms_fermi_velocity_1e5_m_per_s": 3.09, "resistivity_times_mean_free_path_1e-16_ohm_m2": 11.7, "lowest_plasma_frequency_eV": 3.29, "highest_plasma_frequency_eV": 4.73, "resistivity_times_mean_free_path_along_best_axis_1e-16_ohm_m2": 7.86, "resistivity_times_mean_free_path_along_worst_axis_1e-16_ohm_m2": 15.5}, "ground_state": {"method": "r²SCAN", "program": "dft", "energy_above_hull_meV_per_atom": 35, "magnetic_order": "none"}, "notes_on_the_results": {"notes": ["The plasma frequency is 3.29 eV in the ab plane and 4.73 along c, with a root mean square of 3.83. On their own k-mesh, these sums have 0.99 states per eV and atom at the Fermi level.", "The resistivity times λ is 15.5 × 10⁻¹⁶ Ω m² in the ab plane and 7.86 along c, with a harmonic mean of 11.7."]}, "run_times": {"this_property": ["r²SCAN single point with band energies (13 atoms, 256 k-points, bands at 46 k-points): 50 s on 4 vCPUs (Intel Xeon).", "r²SCAN single point with band energies, 17 runs (13 atoms, 256 k-points): from 18 s (bands at 120 k-points) to 86 s (bands at 320 k-points) on 16 vCPUs (Intel Xeon), summing to 13 min.", "BoltzTraP2, band interpolation and Boltzmann transport, 5 runs (13 atoms, 10 bands): from 4 s (46 irreducible k-points) to 24 s (1,570 irreducible k-points) on 4 vCPUs (AMD EPYC), summing to 44 s.", "BoltzTraP2, band interpolation and Boltzmann transport (13 atoms, 10 bands, 4,284 irreducible k-points): 91 s on 32 vCPUs (AMD EPYC).", "Together these used 4.5 vCPU-hours."]}}